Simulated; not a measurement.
{"formula": "BaCu3In2", "space_group": "Cmcm", "property": "electric field gradients and quadrupole couplings", "method": {"name": "r²SCAN", "program": "dft", "known_error": "In our tests on 74 crystals, 83 quadrupole couplings of various elements lay typically 10% from the measured ones, and within 25% four times in five, though small ones can be far off."}, "notes": ["The gradients are for atoms at rest. Vzz is the tensor's principal value of largest size. A coupling is the size of eQVzz/h, for the isotope's tabulated quadrupole moment Q (Stone, IAEA, INDC(NDS)-0833, 2021). A site's number counts its element's sites in the structure's order.", "Spin–orbit coupling is left out, which can move the gradients at and beside In. In our tests it moved some heavy elements' by next to nothing, and Bi's in Bi₂Se₃ by over half."], "caution": "Some of these results are doubtful; see the notes after them.", "structure": {"cell": {"a": 10.717, "b": 8.048, "c": 6.031}, "sites": [["Ba", "4c", 0, 0.1726, 0.25], ["Cu", "4c", 0, 0.5994, 0.25], ["Cu", "8g", 0.1753, 0.7861, 0.25], ["In", "8e", 0.3007, 0, 0]], "relaxed_in": "r²SCAN", "starting_structure": "a guess, made by putting other elements into a known structure and scaling its cell"}, "values": {"sites": {"Ba": {"Vzz_1e21_V_per_m2": 2.8, "asymmetry": 0.66, "isotope": "137Ba", "quadrupole_coupling_size_MHz": 16.0, "highest_NQR_line_MHz": 8.54}, "Cu1": {"Vzz_1e21_V_per_m2": -1.45, "asymmetry": 0.56, "Vzz_axis": "along a", "isotope": "63Cu", "quadrupole_coupling_size_MHz": 7.71, "highest_NQR_line_MHz": 4.06}, "Cu2": {"Vzz_1e21_V_per_m2": -2.98, "asymmetry": 0.68, "Vzz_axis": "towards a neighbouring Cu", "isotope": "63Cu", "quadrupole_coupling_size_MHz": 15.9, "highest_NQR_line_MHz": 8.53}, "In": {"Vzz_1e21_V_per_m2": 3.77, "asymmetry": 0.33, "isotope": "115In", "quadrupole_coupling_size_MHz": 70.4, "highest_NQR_line_MHz": 11.6}}}, "ground_state": {"method": "r²SCAN", "program": "dft", "energy_above_hull_meV_per_atom": 165, "magnetic_order": "none"}, "notes_on_the_results": {"notes": ["By Löwdin's projections, Cu1's d orbitals hold 9.76 electrons, and dxy + dx²−y² − (dxz + dyz)/2 − dz² is +0.05, with z along the axis of Vzz; Cu2's d orbitals hold 9.77 electrons, and dxy + dx²−y² − (dxz + dyz)/2 − dz² is +0.03, with z along the axis of Vzz. These counts move charge from anions to cations, so they compare only between sites with like neighbours, and to about 0.03 electron. A positive imbalance makes Vzz more positive, but uneven p orbitals, which aren't counted, often outweigh it.", "At Ba and In, a coarser mesh of k-points may change the gradient by up to a quarter, or by 0.04 × 10²¹ V/m² where it is small."]}, "run_times": {"this_property": ["r²SCAN single point with electric field gradients (12 atoms, 672 k-points): 24 s on 16 vCPUs (AMD EPYC).", "r²SCAN single point with electric field gradients (12 atoms, 336 k-points): 34 s on 4 vCPUs (AMD EPYC).", "r²SCAN single point (12 atoms, 336 k-points): 52 s on 4 vCPUs (AMD EPYC).", "Together these used 12 vCPU-minutes."]}}